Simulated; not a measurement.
{"formula": "Hf6TiIn", "space_group": "P4/mmm", "property": "plasma frequency and Fermi velocity", "method": {"name": "r²SCAN", "program": "The DFT code and BoltzTraP2 26.3.1", "known_error": "In our tests on 28 metals, its plasma frequencies missed the measured ones by 13% in the median and were mostly too high, most of all in the magnets Fe and FeSn, at 1.7 and 2.6 times the measured."}, "notes": ["BoltzTraP2 interpolated the bands from 726 irreducible k-points. The sums over the Fermi surface are at 300 K, without spin–orbit coupling. The plasma frequency is Drude's, unscreened. All electrons are taken to have one mean free path λ, which isn't calculated. Correlations that make electrons heavier are left out."], "values": {"plasma_frequency_eV": 2.67, "rms_fermi_velocity_1e5_m_per_s": 2.17, "resistivity_times_mean_free_path_1e-16_ohm_m2": 16.3, "lowest_plasma_frequency_eV": 2.32, "highest_plasma_frequency_eV": 2.82, "resistivity_times_mean_free_path_along_best_axis_1e-16_ohm_m2": 14.5, "resistivity_times_mean_free_path_along_worst_axis_1e-16_ohm_m2": 21.9}, "structure": {"cell": {"a": 4.384, "c": 8.912}, "sites": [["Hf", "1a", 0, 0, 0], ["Hf", "1b", 0, 0, 0.5], ["Hf", "4i", 0, 0.5, 0.2434], ["Ti", "1c", 0.5, 0.5, 0], ["In", "1d", 0.5, 0.5, 0.5]], "relaxed_in": "r²SCAN", "starting_structure": "a calculated one from the Alexandria database"}, "ground_state": {"method": "r²SCAN", "program": "dft", "energy_above_hull_meV_per_atom": 46, "magnetic_order": "none"}, "notes_on_the_results": {"notes": ["The plasma frequency is 2.82 eV in the ab plane and 2.32 along c, with a root mean square of 2.67. On their own k-mesh, these sums have 1.24 states per eV and atom at the Fermi level.", "The resistivity times λ is 14.5 × 10⁻¹⁶ Ω m² in the ab plane and 21.9 along c, with a harmonic mean of 16.3."]}, "run_times": {"this_property": ["r²SCAN single point with band energies, 2 runs (8 atoms, 294 k-points): 22 s (bands at 56 k-points) and 33 s (bands at 126 k-points) on 4 vCPUs (Intel Xeon).", "r²SCAN single point with band energies, 5 runs (8 atoms, 294 k-points): from 11 s (bands at 320 k-points) to 23 s (bands at 726 k-points) on 16 vCPUs, summing to 82 s.", "BoltzTraP2, band interpolation and Boltzmann transport, 4 runs (8 atoms, 8 bands): from 4 s (56 irreducible k-points) to 9 s (726 irreducible k-points) on 4 vCPUs (AMD EPYC), summing to 21 s.", "Together these used 27 vCPU-minutes."]}}